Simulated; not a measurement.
{"formula": "Cr8Co", "space_group": "I4/mmm", "property": "Bader charges", "method": {"name": "r²SCAN, with Bader's analysis of the density", "program": "our DFT code", "known_error": "In our tests on over 100 crystals, our DFT code's and VASP's mean charges of an element differed by 0.01 e in the median, and by about 0.3 e at most, in perchlorates, where our DFT code's match a calculation with all the electrons."}, "notes": ["Sites are numbered by element in the order of the structure's list, and are given only where an element's atoms differ by 0.05 e or more.", "A Bader charge is not an oxidation state: in a salt it's usually smaller, and in an alloy it also counts how the atoms share the space.", "Our own script averages the atoms' charges, and gives any maximum of the density on a bond between two like atoms of a non-metal or metalloid to those atoms.", "Electrons between the atoms, as in an electride, count as an atom's unless the density has a maximum there.", "The remaining notes are on the crystal's structure and ground state.", "r²SCAN puts the magnetic metals Cr, Fe and Co too low in energy beside many of their compounds, so one that has been made can seem unstable, most of all where that element is among its competing phases.", "r²SCAN can give a metal moments that are too large, or that the real one lacks, and can choose the wrong order."], "structure": {"cell": {"a": 8.771, "c": 2.952}, "sites": [["Cr", "8h", 0.335, 0.335, 0], ["Cr", "8i", 0.3314, 0, 0], ["Co", "2a", 0, 0, 0]], "relaxed_in": "r²SCAN", "starting_structure": "a calculated one from the Alexandria database"}, "values": {"mean_charges_e": {"Cr": 0.09, "Co": -0.73}, "charges_of_unlike_sites_e": {"Cr1": 0.16, "Cr2": 0.02}, "mean_basin_volumes_Å3": {"Cr": 12.5, "Co": 13.8}}, "ground_state": {"method": "r²SCAN", "program": "our DFT code", "energy_above_hull_meV_per_atom": 72, "magnetic_order": "antiferromagnetic"}, "run_times": {"this_property": ["Our DFT code, r²SCAN single point with Bader charges (18 atoms, 384 k-points, spin-polarised): 72 s on 16 vCPUs (Intel Xeon)."]}}